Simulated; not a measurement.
{"formula": "Ba(OH)2·H2O", "space_group": "Pmc2_1", "property": "effective masses", "method": {"name": "r²SCAN+rVV10 without spin–orbit coupling or phonons, as the bare bands' conductivity masses, averaged over each edge's carriers at 300 K", "program": "The DFT code and BoltzTraP2 26.3.1", "known_error": "In our tests against HSE06 with spin–orbit coupling, r²SCAN's mean masses were 8% off for the electrons of 12 semiconductors and 13% off for the holes of nine, which were mostly too light."}, "notes": ["The layers lie in the ac plane.", "A carrier's mass is the harmonic mean over directions.", "The distance to the next band is the least at one k-point, among the states within 0.1 eV of the edge.", "Values are capped at 50 mₑ. A heavier mass is only rough, and the interpolation's noise can make it far too light.", "The remaining notes are on the crystal's structure and ground state.", "A crystal with this formula and space group has been made, but this one began from another, predicted structure, and needn't have the same arrangement of atoms.", "The gap in r²SCAN+rVV10 is typically 20 to 30% too narrow, by our tests."], "structure": {"cell": {"a": 3.974, "b": 6.872, "c": 5.82}, "sites": [["Ba", "2a", 0, 0.1813, 0], ["O", "2a", 0, 0.2771, 0.5017], ["O", "2b", 0.5, 0.0128, 0.7416], ["O", "2b", 0.5, 0.4727, 0.9461], ["H", "2b", 0.5, 0.0965, 0.6082], ["H", "2b", 0.5, 0.4788, 0.7795], ["H", "4c", 0.1992, 0.3662, 0.4844]], "relaxed_in": "r²SCAN+rVV10", "starting_structure": "a calculated one from the Alexandria database"}, "values": {"electron_mass_mₑ": 0.5, "electron_masses_by_direction_mₑ": {"along c": 0.45, "along b": 0.49, "along a": 0.57}, "electron_mass_within_layers_mₑ": 0.5, "electron_density_of_states_mass_mₑ": 0.49, "effective_density_of_conduction_states_at_300_K_per_cm3": 8.6e+18, "conduction_bottom_at": "Γ", "distance_to_the_next_conduction_band_eV": 0.85, "hole_mass_mₑ": 2.3, "hole_masses_by_direction_mₑ": {"along c": 1.3, "along a": 1.9, "along b": "over 50"}, "hole_mass_within_layers_mₑ": 1.5, "hole_density_of_states_mass_mₑ": 4.1, "effective_density_of_valence_states_at_300_K_per_cm3": 2.1e+20, "valence_top_at": "Γ", "distance_to_the_next_valence_band_eV": 0.27}, "ground_state": {"method": "r²SCAN+rVV10", "program": "dft", "energy_above_hull_meV_per_atom": 2, "magnetic_order": "none"}, "notes_on_the_results": {"notes": ["Holes, whose edge lies at Γ: 1.30 mₑ along c, 1.85 along a and 700 along b, with a harmonic mean of 2.28. Within the layers the mass runs from 1.30 mₑ along c to 1.85 along a, with a harmonic mean of 1.52. Their density-of-states mass, with all bands and valleys, is 4.12 mₑ. At the edge's own wavevector, the next band lies 0.34 eV lower. Among the states within 0.1 eV of the edge, that vertical distance falls to about 0.27 eV."]}, "run_times": {"this_property": ["r²SCAN+rVV10 single point with band energies, 5 runs (16 atoms, 60 k-points): from 8 s (bands at 69 k-points) to 13 s (bands at 320 k-points) on 16 vCPUs (Intel Xeon), summing to 52 s.", "r²SCAN+rVV10 single point with band energies, 2 runs (16 atoms, 60 k-points): 10 s (bands at 1 k-point) and 16 s (bands at 29 k-points) on 4 vCPUs (Intel Xeon).", "BoltzTraP2, band interpolation and Boltzmann transport (16 atoms, 5 bands, 469 irreducible k-points): 24 s on 4 vCPUs (AMD EPYC).", "Together these used 17 vCPU-minutes."]}}